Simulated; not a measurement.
{"formula": "ZrMnGe2", "space_group": "P4/nmm", "property": "Bader charges", "method": {"name": "r²SCAN, with Bader's analysis of the density", "program": "our DFT code", "known_error": "In our tests on over 100 crystals, our DFT code's and VASP's mean charges of an element differed by 0.01 e in the median, and by about 0.3 e at most, in perchlorates, where our DFT code's match a calculation with all the electrons."}, "notes": ["Sites are numbered by element in the order of the structure's list, and are given only where an element's atoms differ by 0.05 e or more.", "A Bader charge is not an oxidation state: in a salt it's usually smaller, and in an alloy it also counts how the atoms share the space.", "Our own script averages the atoms' charges, and gives any maximum of the density on a bond between two like atoms of a non-metal or metalloid to those atoms.", "Electrons between the atoms, as in an electride, count as an atom's unless the density has a maximum there.", "The remaining notes are on the crystal's structure and ground state.", "r²SCAN can give a metal moments that are too large, or that the real one lacks, and can choose the wrong order."], "structure": {"origin_choice": 2, "cell": {"a": 3.827, "c": 9.411}, "sites": [["Zr", "2c", 0.25, 0.25, 0.2694], ["Mn", "2a", 0.75, 0.25, 0], ["Ge", "2b", 0.75, 0.25, 0.5], ["Ge", "2c", 0.25, 0.25, 0.8197]], "relaxed_in": "r²SCAN", "starting_structure": "a calculated one from the Alexandria database"}, "values": {"mean_charges_e": {"Zr": 1.52, "Mn": 0.32, "Ge": -0.92}, "charges_of_unlike_sites_e": {"Ge1": -0.59, "Ge2": -1.25}, "mean_basin_volumes_Å3": {"Zr": 14.5, "Mn": 13.1, "Ge": 20.6}}, "ground_state": {"method": "r²SCAN", "program": "our DFT code", "energy_above_hull_meV_per_atom": 5, "magnetic_order": "antiferromagnetic"}, "run_times": {"this_property": ["Our DFT code, r²SCAN single point with Bader charges (8 atoms, 784 k-points, spin-polarised): 2.1 min on 4 vCPUs (Intel Xeon)."]}}